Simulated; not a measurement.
{"formula": "KNpO4", "space_group": "P2_1/c", "property": "band gap", "method": {"name": "HSE06, without phonons or spin–orbit coupling, but for the values that name the coupling", "program": "dft", "known_error": "In our three tests on gaps that end in an empty f level, HSE06 without spin–orbit coupling lay 0 to 1.1 eV above the measured optical gap."}, "notes": ["The change that spin–orbit coupling makes to the gap is from HSE06 made self-consistent with it.", "Coordinates of k are in the reciprocal axes of the conventional cell."], "values": {"band_gap_eV": 3.33, "gap_type": "indirect, but nearly direct", "valence_top_at": "Γ", "conduction_bottom_at": "zone-boundary point k = (0.5, 0, 0)", "least_direct_gap_eV": 3.34, "least_direct_gap_at": "Γ", "band_gap_with_spin_orbit_eV": 2.71, "gap_type_with_spin_orbit": "direct, or nearly so", "least_direct_gap_with_spin_orbit_eV": 2.71}, "structure": {"cell": {"a": 6.207, "b": 5.762, "c": 5.829, "beta": 101.48}, "sites": [["K", "2a", 0, 0, 0], ["Np", "2d", 0.5, 0, 0.5], ["O", "4e", 0.2201, 0.1118, 0.4593], ["O", "4e", 0.4036, 0.6985, 0.7251]], "relaxed_in": "r²SCAN", "starting_structure": "a calculated one from the Alexandria database"}, "ground_state": {"method": "r²SCAN", "program": "dft", "energy_above_hull_meV_per_atom": 46, "band_gap_eV": 1.55, "band_gap_with_spin_orbit_eV": 1.09, "magnetic_order": "none"}, "run_times": {"this_property": ["HSE06 single point with band energies, 2 runs (12 atoms): 46 s (3×3×3 k-mesh, bands at 1 k-point) and 2.7 min (54 k-points, bands at 7 k-points) on 16 vCPUs (Intel Xeon).", "HSE06+SOC single point with band energies (12 atoms, 3×3×3 k-mesh, bands at 1 k-point): 3.8 min on 16 vCPUs (Intel Xeon).", "Together these used 1.9 vCPU-hours."]}}